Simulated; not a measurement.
{"formula": "Sr2PdSn6", "space_group": "Amm2", "property": "orbital make-up of the electronic states", "method": {"name": "r²SCAN, with Löwdin's projections of the states", "program": "our DFT code", "known_error": "In our tests on 61 crystals, our DFT code and VASP agreed within 0.05 eV on a centre and 1 point on a share nine times in ten, but another choice of orbitals often changes a share by 10 to 60% of itself, and typically moves a centre by 0.1 eV, or by 0.3 for an early metal's d and 0.7 for a metal's p."}, "notes": ["Our DFT code projects the states on free atoms' orbitals, made orthogonal by Löwdin's method, and our own script averages over energy, so counts and shares are approximate.", "A shell's centre is the mean energy of the middle 80% of its filled states, over all its element's atoms, and its marks are the means around their 10% and 90% points. Its count includes its share of the bonds, so a formally empty shell has one too.", "Energies are from the Fermi level, and states are counted down to −12 eV, or −17 for Sn 5s and Sn 5p. A shell may have gaps between its marks, so its centre is a mean and needn't be a level. Weight in a distant band can pull a mark far out, and the centre too.", "Densities of states are of both spins, and are converged to about 5%, except beside narrow peaks and in dips. Those at the Fermi level are averaged over about 0.1 eV, so beside a steep edge they take in its tail.", "The rest of the states lies in shells that aren't named, such as most elements' outer s, or in no orbital, as between the atoms. Most metals' empty p shells aren't projected on, so their neighbours' counts and shares take in part of that weight.", "The empty d shell of Sr is projected on for the shares, and not for the counts.", "The d shell of Sr is wide enough to take in part of the neighbours' states, so its weight at the Fermi level can be too high.", "These states are calculated without spin–orbit coupling, which would split Sn 5p.", "The remaining notes are on the crystal's structure and ground state.", "r²SCAN puts grey tin, the reference for Sn, about 0.1 eV per atom too far below white tin, the metal (against the real difference in Mehl et al., arXiv:2010.07168). So a metal's formation energy can be about 0.1 eV too high for each Sn atom, as our fit to measured intermetallics also finds, with a wide scatter. That changes its energy above the hull only where elemental Sn is a competing phase."], "values": {"filled_shells": {"Pd 4d": {"electrons_per_atom": 9.4, "centre_eV": -3.36, "lower_mark_eV": -4.6, "upper_mark_eV": -1.9}, "Sn 5s": {"electrons_per_atom": 1.5, "centre_eV": -7.14, "lower_mark_eV": -9.4, "upper_mark_eV": -3.0}, "Sn 5p": {"electrons_per_atom": 2.8, "centre_eV": -2.4, "lower_mark_eV": -6.6, "upper_mark_eV": -0.5}}, "states_at_the_fermi_level_per_eV_per_atom": 0.36, "mean_states_per_eV_per_atom_in_ranges_from_the_fermi_level": {"−1.5 to 0 eV": 0.58, "−0.3 to 0 eV": 0.39, "0 to 0.3 eV": 0.37, "0 to 1.5 eV": 0.33}, "shares_at_the_fermi_level_percent": {"Sn 5p": 65, "Sr 4d": 21, "Sn 5s": 6, "Pd 4d": 5, "the rest": 3}, "states_at_the_fermi_level_per_eV_per_atom_of_its_element": {"Sr 4d": 0.34, "Pd 4d": 0.18, "Sn 5s": 0.03, "Sn 5p": 0.35}}, "structure": {"cell": {"a": 4.566, "b": 4.495, "c": 25.368}, "sites": [["Sr", "2a", 0, 0, 0], ["Sr", "2a", 0, 0, 0.3319], ["Pd", "2b", 0.5, 0, 0.5538], ["Sn", "2a", 0, 0, 0.6107], ["Sn", "2a", 0, 0, 0.7238], ["Sn", "2b", 0.5, 0, 0.1119], ["Sn", "2b", 0.5, 0, 0.2252], ["Sn", "2b", 0.5, 0, 0.4491], ["Sn", "2b", 0.5, 0, 0.8808]], "relaxed_in": "r²SCAN", "starting_structure": "a calculated one from the Alexandria database"}, "ground_state": {"method": "r²SCAN", "program": "our DFT code", "energy_above_hull_meV_per_atom": 45, "magnetic_order": "none"}, "notes_on_the_results": {"notes": ["Within 1.5 eV of the Fermi level the density of states, per eV and atom and averaged over about 0.1 eV, is highest (0.73) at −1.45 eV. Within 1.5 eV of the Fermi level it is lowest (0.25) at +0.75 eV."]}, "run_times": {"this_property": ["Our DFT code, r²SCAN single point with density of states, 2 runs (9 atoms, 8×8×8 k-mesh, 15×15×15 k-mesh for the density of states): 99 s to 3.3 min each on 16 vCPUs.", "Of these, the runs added for the analysis of the shells (methods run: r²SCAN) used 26 vCPU-minutes.", "Of these, the runs added for the analysis of the Fermi level (methods run: r²SCAN) used 53 vCPU-minutes.", "A calculation may also rest on runs that weren't added for it."]}}